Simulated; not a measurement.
{"formula": "Rb2CuCl3F", "space_group": "Amm2", "property": "orbital make-up of the electronic states", "method": {"name": "r²SCAN+U+rVV10 (U = 3 eV on Cu), with Löwdin's projections of the states", "program": "our DFT code", "known_error": "In our tests on eleven compounds of Cr to Ni, VASP's U, which acts on other orbitals than our DFT code's, gave the d states 1 to 9 points more of the valence edge, in one made the lowest empty state another band's, and moved the d states' centre up by up to 0.4 eV and the anion's p down by up to 0.6 in the five where those were compared, while another choice of orbitals often changes a share by 10 to 60% of itself."}, "notes": ["Our DFT code projects the states on free atoms' orbitals, made orthogonal by Löwdin's method, and our own script averages over energy, so counts and shares are approximate.", "A shell's centre is the mean energy of the middle 80% of its filled states, over all its element's atoms, and its marks are the means around their 10% and 90% points. Its count includes its share of the bonds, so a formally empty shell has one too.", "What a shell has below the lowest energy that is counted, as in the 2s bands of N, O and F, is left out, so its count can be short.", "Energies are from the valence-band top, and states are counted down to −12 eV, or −17 for Rb 4p. A shell may have gaps between its marks, so its centre is a mean and needn't be a level. Weight in a distant band can pull a mark far out, and the centre too.", "The U lowers the filled states of the shell that it acts on and raises the empty ones, so these figures depend on its size.", "The shares of the highest filled and the lowest empty state are means over any states that are degenerate with them. Those within 0.3 eV can differ, since a flatter band nearby can outweigh that state.", "The rest of the states lies in shells that aren't named, such as most elements' outer s, or in no orbital, as between the atoms. Most metals' empty p shells aren't projected on, so their neighbours' counts and shares take in part of that weight.", "These states are calculated without spin–orbit coupling, which would split Rb 4p.", "The remaining notes are on the crystal's structure and ground state.", "In our tests on five chlorides and bromides, the gap in r²SCAN with a U was up to 1.5 eV too narrow. We have tested no fluoride, whose gap may be several eV too narrow.", "r²SCAN+U+rVV10 can choose the wrong magnetic order, or give one to a crystal that really has none."], "caution": "The crystal's structure or ground state is in some doubt; see the notes after the results.", "structure": {"cell": {"a": 4.001, "b": 9.127, "c": 10.519}, "sites": [["Rb", "4d", 0, 0.2165, 0], ["Cu", "2b", 0.5, 0, 0.2536], ["Cl", "2b", 0.5, 0, 0.4665], ["Cl", "4e", 0.5, 0.2484, 0.248], ["F", "2b", 0.5, 0, 0.0718]], "relaxed_in": "r²SCAN+U+rVV10 (U = 3 eV on Cu)", "starting_structure": "a calculated one, made by putting other elements into a structure from the Materials Project or the Crystallography Open Database and relaxing it with the learned potential PET-OMat"}, "values": {"filled_shells": {"Rb 4p": {"electrons_per_atom": 6.0, "centre_eV": -8.83, "lower_mark_eV": -9.0, "upper_mark_eV": -8.7}, "Cu 3d": {"electrons_per_atom": 9.3, "centre_eV": -3.46, "lower_mark_eV": -4.8, "upper_mark_eV": -1.7}, "Cl 3p": {"electrons_per_atom": 5.6, "centre_eV": -1.54, "lower_mark_eV": -3.4, "upper_mark_eV": -0.6}, "F 2p": {"electrons_per_atom": 5.8, "centre_eV": -2.89, "lower_mark_eV": -4.5, "upper_mark_eV": -1.5}}, "shares_within_0.3_eV_of_the_valence_band_top_percent": {"Cl 3p": 75, "Cu 3d": 16, "F 2p": 8, "the rest": 2}, "shares_within_0.3_eV_of_the_conduction_band_bottom_percent": {"Cu 3d": 55, "Cl 3p": 35, "F 2p": 7, "the rest": 3}, "shares_of_the_highest_filled_state_percent": {"Cl 3p": 78, "Cu 3d": 14, "F 2p": 7, "the rest": 1}, "shares_of_the_lowest_empty_state_percent": {"Cu 3d": 56, "Cl 3p": 34, "F 2p": 7, "the rest": 3}}, "ground_state": {"method": "r²SCAN+U+rVV10", "program": "our DFT code", "energy_above_hull_meV_per_atom": 52, "magnetic_order": "antiferromagnetic"}, "notes_on_the_results": {"notes": ["The highest energy at which Rb 4p holds most of the states is −8.60 eV, and the next band begins 3.00 eV above that.", "The remaining notes are on the crystal's structure and ground state.", "The electrons with a U may settle in several states, and this is the lowest that a search found in this cell."]}, "run_times": {"this_property": ["Our DFT code, r²SCAN+U+rVV10 single point with density of states (14 atoms, 4×4×4 k-mesh, 9×9×9 k-mesh for the density of states, spin-polarised): 51 s on 16 vCPUs (AMD EPYC)."]}}